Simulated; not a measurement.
{"formula": "InGeTe", "space_group": "R-3m", "property": "relaxed structure and formation energy", "method": {"name": "r²SCAN+rVV10", "program": "dft", "known_error": "On layered crystals in our tests, it missed measured formation enthalpies by 0.08 eV per atom and volumes by 1.9% on average. Its competing phases and elements may have used any of our builds. Put on one zero, their energies agreed within 0.13 meV per atom in nine of ten, but about one magnetic run in fifty ended in another state."}, "notes": ["A learned potential took the relaxation's first steps, and DFT finished it. No distortion of lower symmetry was looked for, except any that an order of spins or orbitals brings, so the crystal may be unstable against one.", "The values with spin–orbit coupling rest on a further run, with no atom moved. All the others leave it out.", "The hull is built from a list of measured and predicted phases of these elements, in the same method. Most of those were relaxed by a learned potential and then loosely by DFT, which in a few left the potential's cell as it was.", "The formation energy is relative to fcc In, diamond Ge and trigonal Te.", "Our list of phases has no other structure of this formula, so none was compared."], "caution": "Some of these results are doubtful; see the notes after them.", "values": {"formation_energy_eV_per_atom": -0.254, "energy_above_hull_meV_per_atom": 38, "cohesive_energy_eV_per_atom": 3.32, "band_gap_eV": 0.0, "states_at_fermi_level_per_eV_per_atom": 0.013, "unenhanced_sommerfeld_coefficient_mJ_per_K2_per_mol_of_atoms": 0.03, "density_g_per_cm3": 5.61, "volume_Å3_per_atom": 31.1, "magnetic_order": "none", "formation_energy_with_spin_orbit_eV_per_atom": -0.252, "band_gap_with_spin_orbit_eV": 0.0, "states_at_fermi_level_with_spin_orbit_per_eV_per_atom": 0.014, "dimensions_of_bonding": 2, "is_polar": false, "nearest_neighbours_Å": {"Ge–Ge": 2.54, "In–Ge": 2.62, "In–Te": 2.81}, "neighbours": {"In": "1 Ge at 2.62 Å and 3 Te at 2.81 Å [InGeTe₃ tetrahedron, angles 96 to 121°]", "Ge": "3 Ge at 2.54 Å and 1 In at 2.62 Å", "Te": "3 In at 2.81 Å [TeIn₃ trigonal pyramid]"}, "lowest_mixture_of_other_formulas": [{"formula": "InTe", "space_group": "R3m", "share_of_atoms": 0.667, "formation_energy_eV_per_atom": -0.439, "structure_is_by_analogy": true}, {"formula": "Ge", "share_of_atoms": 0.333}], "energy_above_that_mixture_meV_per_atom": 38}, "structure": {"cell": {"a": 4.185, "c": 36.903}, "sites": [["In", "6c", 0, 0, 0.2481], ["Ge", "6c", 0, 0, 0.1771], ["Te", "6c", 0, 0, 0.3794]], "relaxed_in": "r²SCAN+rVV10", "before_relaxation": {"source": "a calculated one from the Alexandria database", "space_group": "R-3m", "cell": {"a": 4.268, "c": 37.918}, "sites": [["In", "6c", 0, 0, 0.2469], ["Ge", "6c", 0, 0, 0.1767], ["Te", "6c", 0, 0, 0.3818]]}}, "notes_on_the_results": {"notes": ["The states at the Fermi level are averaged over about 0.1 eV. The mesh of k-points doesn't resolve so few, so they and the Sommerfeld coefficient are only rough.", "Through its 3 Te, In shares corners with 6 In (In–Te–In 96°). That count leaves out Ge.", "The strongest bonds, judged by their lengths, form layers, and the shortest contact between those is Te–Te at 4.17 Å.", "The relaxed crystal is itself among the listed phases, one built by analogy with a form of GaGeTe.", "No moments survive from a start with parallel spins.", "It has no gap, as the valence and conduction bands overlap, by at least 0.04 eV.", "With spin–orbit coupling it has no gap, as the valence and conduction bands overlap by at least 0.04 eV. Without it there is none, as they overlap by at least 0.04 eV. The two overlaps come from different k-points, so a change in them needn't all be the coupling's.", "Its bands, in r²SCAN+rVV10, touch or overlap only slightly, and that functional can close a real gap."]}, "run_times": {"relaxation_and_ground_state": ["The learned potential PET-MAD, first guess at the structure, which DFT may not use (6 atoms): 17 s on 4 vCPUs (AMD EPYC).", "r²SCAN+rVV10 single point, 3 runs (6 atoms): from 6 s (100 k-points, light settings) to 7 s (100 k-points, spin-polarised, light settings) on 4 vCPUs (AMD EPYC), summing to 20 s.", "r²SCAN+rVV10 relaxation (6 atoms, 98 k-points, 7 steps): 14 s on 4 vCPUs (AMD EPYC).", "r²SCAN+rVV10 relaxation (6 atoms, 196 k-points, 7 steps): 8 s on 16 vCPUs (AMD EPYC).", "r²SCAN+rVV10 single point with band energies, 3 runs (6 atoms, 128 k-points): from 7 s (bands at 41 k-points) to 11 s (bands at 95 k-points) on 4 vCPUs (AMD EPYC), summing to 25 s.", "r²SCAN+rVV10 single point with band energies (6 atoms, 128 k-points, bands at 440 k-points): 9 s on 16 vCPUs (AMD EPYC).", "r²SCAN+rVV10 single point with density of states (6 atoms, 98 k-points, 784-point k-mesh for the density of states): 13 s on 4 vCPUs (AMD EPYC).", "r²SCAN+rVV10+SOC single point with density of states (6 atoms, 98 k-points, 784-point k-mesh for the density of states): 32 s on 16 vCPUs (AMD EPYC).", "r²SCAN+rVV10+SOC single point with band energies (6 atoms, 98 k-points, bands at 10 k-points): 8 s on 16 vCPUs (AMD EPYC).", "Together these used 21 vCPU-minutes."]}}